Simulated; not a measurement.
{"material": "I4₁md NbAs(001) on Fm-3m Cu(100)", "family": "joints between two conductors", "design": {"substrate": "Cu", "film": "NbAs", "fit": 1}, "method": "One abrupt interface between two stoichiometric slabs in vacuum, at 0 K, with the film strained to the substrate. Indices are on the axes of each space group's standard setting. Each crystal was relaxed beforehand in r²SCAN+rVV10 in VASP. The learned potential PET-MAD ranked its faces and endings, and with D3 chose the arrangement, and but for magnetic metals and some other magnets set the film's thinning and inner displacements and each slab's far face, which DFT holds as they are. On earlier builds of our DFT code (PAW, 480 eV, dipole correction), r²SCAN+rVV10 first relaxed up to 6 Å on each side of the interface, and the same atoms of each slab alone, for up to three pairs of endings. The reported pair is the one that then had the highest work of separation less the cost of its two cuts, which is the potential's less what the bare slabs gain in DFT. The (001) of NbAs is cut with its metal outermost. Wherever its bare slab's outer plane isn't yet wholly of As, the method starts that slab again with its outer bilayer slid and turned over, so that each Nb lies over an atom of As in the next bilayer, and each As over one of Nb. The film is then joined to the substrate again. PET-MAD, with D3, tries 48 placings of the two relaxed slabs as rigid bodies, and r²SCAN+rVV10 relaxes the best. That cell ends 0.76 J/m² below the first, so it's reported, and its positions from the learned potential are that placing's. In the reported joined cell, NbAs's outer plane is wholly of As. The other bare slab is the search's own, and may not be its lowest.", "check_against_measurements": {"summary": "The works were compared with published values for 30 pairs. The 6 pairs of solid elements, whose values rest on estimated surface energies, were 0.27 J/m² off (root mean square), but the 24 of a metal on a carbide, nitride or boride, mostly measured as liquid drops and then raised by 28% (the median by which the solid metals' calculated surface energies exceed their liquids' measured surface tensions), were 1.3 J/m² too high on average, and their differences hardly beat predicting none (1.15 against 1.26 J/m²). The work functions of 41 faces, nearly all of elements, were 0.31 eV off, and 0.11 eV too low on average. Works between other compounds, and the distance, are unchecked. About a fifth of the library was added after this comparison: most of its magnets, ordered alloys and semimetals, every crystal of over 24 atoms, and those with Pr, Nd or a noble gas.", "properties": {"work of separation": {"bar": "missed, with an error in a change of 1.18 J/m², against a bar of 0.45 and 1.44 for predicting no change", "least_change_taken_as_resolved": "1.45 J/m²"}, "contact potential": {"bar": "missed, with an error in a change of 0.41 eV, against a bar of 0.30 and 0.82 for predicting no change", "least_change_taken_as_resolved": "0.45 eV"}}}, "warnings": ["Nothing tests how far the two crystals would react in time, or whether this interface could be grown. Other faces, endings or oxygen contents can give very different values."], "caution": "Some of these results are doubtful; see the notes after them.", "substrate": {"formula": "Cu", "space_group": "Fm-3m", "lattice_lengths_A": [3.569, 3.569, 3.569], "face": "(100)", "cells_in_the_ending": 1, "outer_planes_before_relaxing": "Cu, Cu at 1.8 Å", "bare_work_function_eV": 4.61}, "film": {"formula": "NbAs", "space_group": "I4_1md", "lattice_lengths_A": [3.454, 3.454, 11.718], "face": "(001)", "cells_in_the_ending": 1, "outer_planes_before_relaxing": "Nb, As at 1.0 Å, Nb at 2.9 Å", "on_the_relaxed_bare_face": "each element's outermost atom lies at a depth of 0.0 Å for As and 0.9 Å for Nb", "note": "The lattice lengths are the unstrained crystal's, and the bare levels the strained film's.", "bare_work_function_eV": 4.54}, "fit": "1 cell of NbAs(001) on 2 of Cu(100), with [100] along [001], in 12.7 Å² and 22 atoms; the film is strained by +3.4% and +3.4% in the plane and −2.7% along its normal", "values": {"work_of_separation_J_per_m2": 2.68, "shortest_distance_across_A": 2.46, "contact_potential_eV": -0.07}, "standard_errors": {}, "definitions": {"work_of_separation_J_per_m2": "The energy to part the interface into two relaxed slabs, with the film still strained.", "shortest_distance_across_A": "The shortest distance between an atom of the substrate and one of the film.", "contact_potential_eV": "The film's work function less the substrate's, on the bare faces that join."}, "search": ["the learned potential PET-MAD, with D3's dispersion, relaxed 32 placings, and has a work of separation of 3.88 J/m² for the first joined cell, against its own bare slabs", "NbAs ends, before relaxing and in one cell of its face, in Nb, As at 1.0 Å, Nb at 2.9 Å"], "other_endings": [], "bonding": "shortest distance across 2.46 Å (As–Cu, the film's atom first); contacts within 1.17 times their covalent radii and 0.7 Å of both atoms' shortest: As–Cu 31.4 per nm² at 2.46–2.47 Å, Nb–Cu 31.4 per nm² at 3.10–3.11 Å", "structure": {"cell_A": [[2.524, 2.524, 0.0], [-2.524, 2.524, 0.0], [0.0, 0.0, 34.56]], "symbols": "Cu Cu Cu Cu Cu Cu Cu Cu Cu Cu Cu Cu Cu Cu As Nb As Nb As Nb As Nb", "substrate_atoms": 14, "positions_from_the_learned_potential_A": [[0.0, 5.05, 6.53], [-1.26, 3.78, 8.25], [0.0, 0.0, 10.03], [-1.26, 3.79, 11.78], [-0.0, 5.05, 13.53], [1.26, 1.26, 15.31], [-0.0, 0.0, 17.03], [0.0, 2.52, 6.53], [1.26, 3.78, 8.25], [0.0, 2.52, 10.03], [-1.26, 1.26, 11.78], [-0.0, 2.52, 13.53], [1.26, 3.78, 15.31], [-0.0, 2.53, 17.03], [1.26, 3.78, 28.03], [-1.27, 3.77, 27.14], [2.52, 2.52, 25.17], [-0.01, 2.52, 24.24], [1.25, 1.26, 22.33], [1.26, 3.78, 21.45], [1.25, 3.78, 18.69], [1.25, 1.26, 19.63]], "relaxed_positions_A": [[0.0, 5.05, 6.53], [-1.26, 3.78, 8.25], [0.0, 0.0, 10.03], [-1.26, 3.79, 11.78], [-0.0, 5.05, 13.54], [1.26, 1.26, 15.32], [-0.0, -0.0, 17.11], [0.0, 2.52, 6.53], [1.26, 3.78, 8.25], [0.0, 2.52, 10.03], [-1.26, 1.26, 11.78], [-0.0, 2.52, 13.54], [1.26, 3.79, 15.29], [-0.0, 2.52, 17.09], [1.26, 3.78, 28.04], [-1.26, 3.78, 27.15], [2.52, 2.52, 25.18], [-0.0, 2.52, 24.25], [1.26, 1.26, 22.33], [1.26, 3.78, 21.47], [1.26, 3.79, 18.8], [1.26, 1.26, 19.64]], "largest_force_eV_per_A": 0.029}, "notes_on_the_results": {"warnings": ["The joined cell has rearranged, moving an atom of Nb in NbAs by 2.1 Å, and another search could end elsewhere.", "Alone, the slab of NbAs has rearranged, moving an atom of Nb by 2.1 Å, much as in the joined cell. Its bare levels are that slab's, and the work is measured against it.", "The new slab is one more start, and not a search of the face's reconstructions, and the second joined cell is one more placing. A lower joined cell would have a higher work, and could have another line-up and dipole. The comparison with measurements had each search's own bare slabs and joined cell, so it doesn't test a work that is found this way."]}, "run_times": ["structure search with the learned potential PET-MAD and D3 (22 atoms): 82 s on 16 vCPUs (AMD EPYC).", "r²SCAN+rVV10 relaxation of a slab in our DFT code, 3 runs (8 to 22 atoms): 32 to 64 s each on 16 vCPUs (AMD EPYC, Intel Xeon).", "r²SCAN+rVV10 single point of a slab in our DFT code, 3 runs (8 to 22 atoms): 15 to 64 s each on 16 vCPUs (AMD EPYC).", "r²SCAN+rVV10 single point of a slab in our DFT code, 5 runs (8 to 22 atoms): 19 to 150 s each on 8 vCPUs (Intel Xeon).", "r²SCAN+rVV10 relaxation of a slab in our DFT code, 2 runs (8 to 22 atoms): 39 to 155 s each on 8 vCPUs (Intel Xeon).", "search of a film's placings with the learned potential PET-MAD and D3 (22 atoms): 37 s on 16 vCPUs (Intel Xeon)."]}